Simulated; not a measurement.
{"title": "Later ligand exchange, on hydroxylated α-Al₂O₃(0001), with 15.3 bridging OH per nm²: first SiCl₄ binds at O–H and loses Cl as HCl; and in this step the grafted group loses Cl as HCl to another O–H", "sort": "later ligand exchange", "process": "Steps of this sort occur in a precursor's half-cycle of atomic layer deposition. These molecules and this surface are one of many combinations that were calculated for comparison, and need not be a working process.", "equation": "O–H* + O–SiCl₃* → (O)₂SiCl₂* + HCl", "notation": "A star marks what is bound to the surface. The atoms before a grafted atom count the surface's hydrogens that its ligands have taken, and it may be bonded to more.", "surface": "hydroxylated α-Al₂O₃(0001), with 15.3 bridging OH per nm², carrying the product of O–H* + SiCl₄ → O–SiCl₃* + HCl. Its Si atom is bonded to one O of the face's own", "molecules": ["SiCl₄, silicon tetrachloride", "HCl, hydrogen chloride"], "series": [{"series": "on several surfaces: first SiCl₄ binds at X–H and loses Cl as HCl; and in this step the grafted group loses Cl as HCl to another X–H", "what_changes": "the surface", "here": "hydroxylated α-Al₂O₃(0001), with 15.3 bridging OH per nm²"}, {"series": "on hydroxylated α-Al₂O₃(0001), with 15.3 bridging OH per nm²: first MCl₄ binds at O–H and loses Cl as HCl; and in this step the grafted group loses Cl as HCl to another O–H", "what_changes": "the central atom M", "here": "Si"}, {"series": "on hydroxylated α-Al₂O₃(0001), with 15.3 bridging OH per nm²: first SiL₄ binds at O–H and loses L as HL; and in this step the grafted group loses L as HL to another O–H", "what_changes": "the ligand L", "here": "Cl"}, {"series": "on hydroxylated α-Al₂O₃(0001), with 15.3 bridging OH per nm²: first a precursor of Si binds at O–H and loses Cl as HCl; and in this step the grafted group loses Cl as HCl to another O–H", "what_changes": "the rest of the precursor", "here": "SiCl₄"}, {"series": "on hydroxylated α-Al₂O₃(0001), with 15.3 bridging OH per nm²: SiCl₄ loses one Cl after another, the first as it arrives from the gas", "what_changes": "the number of ligands already lost", "here": 1}], "method": {"slab": "The slab was cut from the bulk crystal, with 4 Al–O₃–Al layers, of which the lowest is held. Each outer Al was replaced by three H. Its back is bare and relaxed. The cell has r²SCAN+rVV10's own lattice constants. For this record DFT relaxed all but the 35 held atoms of the slab's 157 (Al₄₉SiH₂₀O₈₄Cl₃), in a periodic cell of 12.58 by 12.58 Å at 120° (1.37 nm²) that is 22.5 Å high.", "dft": "Plane-wave PAW DFT in our DFT code, with a cutoff of 540 eV (around which the plane waves fade out), the Γ point alone, Gaussian smearing of 0.01 eV and a dipole correction. Each gas is one molecule in a box, at the same cutoff. Structures were converged on r²SCAN+rVV10's own forces, to 0.03 eV/Å unless a doubt says otherwise, by our optimiser, in which a learned potential only chooses the next point. Each energy is then a single point with a search for lower electronic states, magnetic ones included. The values in HSE06-D3(BJ), rev-vdW-DF2, RPBE and ωB97M-V are such single points on r²SCAN+rVV10's structures, and not those methods' own minima or saddles. RPBE has no dispersion term, so can put a state that dispersion binds, as it does a large adsorbed molecule, far too high.", "search": "Paths were searched with the potential PET-MAD (PET-MAD-S 1.6, learned from r²SCAN without spin), with D3(BJ) added. From 27 choices of reacting atoms it relaxed 192 poses with the bonds half made, tried to climb from 24 of them to saddles, and drove the bonds from 20 other starts, and found 19 paths, repeats included. The choices were of these sorts: at an OH bonded to two Al, with that group's own hydrogen; at an OH bonded to two Al, with the proton of a neighbour, an OH bonded to two Al. A second learned potential made 141 further searches for saddles. 7 of the lowest paths were then tried in DFT. The record gives one that runs downhill from the gas if there is one, and otherwise the lowest, preferring those without side reactions. Each saddle has a negative curvature in DFT, and was followed down on both sides. A lower path, or another reaction altogether, may exist.", "zero_point_terms": "They are harmonic, from the vibrations of 13 atoms at and around the reacting bonds, with all the others held. Each is for r²SCAN+rVV10's own states, and needn't suit a method whose value is between others. ", "warnings": "The optimiser's points go through the program's interface for dynamics, which can warn of a trajectory's energy whenever the search jumps to an unrelated structure. A real change of electronic state at a given structure shows against its single point, and is then listed as a doubt."}, "known_errors": ["This sort of step missed our check against measurements. Against 4 measured apparent activation energies, of silanes with silica's OH and of water with Al–CH₃, with zero-point terms added, r²SCAN+rVV10 was off by 0.27 eV on average (31% of their mean size), and too low in 2. On the same structures the error was 0.26 eV (30%) in HSE06-D3(BJ), 0.28 eV (33%) in rev-vdW-DF2, 0.48 eV (56%) in RPBE. Of 5 differences over 0.3 eV between those cases, r²SCAN+rVV10 had the right sign in 3, and was off by 0.45 eV (55%) on average. One reference was measured in supercritical CO₂, and one is our slope through two measured rates. No barrier of a metal precursor, or on a nitride, was checked. As a rough test of energies, one molecule's ligand exchanges in r²SCAN+rVV10 released this share of a whole cycle's measured heat, which includes the film's condensation: 72% for Al₂O₃.", "In 97 random steps of this kind, searched with one potential, a second search with twice the tries found a path more than 0.1 eV lower, or one with no barrier, in 16, where barriers averaged 0.9 eV. Three slower ones hadn't ended, and neither search can find a mechanism that wasn't among its routes.", "On our structures, mostly of non-metals, VASP's single points repeated 133 of r²SCAN+rVV10's barriers to 0.008 eV on average (1% of their mean size), and 159 reaction energies to 0.012 eV (1%). A finer k-mesh moved such values by under 0.01 eV on average (under 1%), and by 0.17 eV at most.", "Energies are electronic ones, extrapolated to no smearing, with no zero-point, thermal or entropy terms and no spin–orbit coupling. They hold for this slab and coverage, and the slab's size wasn't varied for this case."], "reacting_bonds": {"site_and_mechanism": "at an OH bonded to two Al, with the proton of a neighbour, an OH bonded to two Al", "bonds_to_form": ["H144–Cl157", "Si154–O128"], "bonds_to_break": ["O124–H144", "Si154–Cl157"], "pairs_that_the_search_drew_together": ["H135–O124"], "bonds_free_to_break_or_stay": ["O128–H135"]}, "outcome": "Three saddles were found on the path. The path's largest rise is from the surface before the step to the products apart.", "values": [{"quantity": "barrier", "definition": "The energy of saddle 3 less that of the surface before the step. It's the path's largest rise from a minimum to a later saddle.", "eV": {"r²SCAN+rVV10": 0.65, "HSE06-D3(BJ)": 0.61, "rev-vdW-DF2": 0.58, "RPBE": 0.88, "ωB97M-V": 0.76}, "agreement": "The slab's 4 methods with dispersion span 0.18 eV, or 28% of r²SCAN+rVV10's value.", "zero_point_term_to_add_eV": {"r²SCAN+rVV10": -0.12}}, {"quantity": "reverse barrier", "definition": "The energy of saddle 3 less that of the path's end. It's the largest such rise on the way back from the path's end.", "eV": {"r²SCAN+rVV10": 0.27, "HSE06-D3(BJ)": 0.3, "rev-vdW-DF2": 0.28, "RPBE": 0.45, "ωB97M-V": 0.33}, "agreement": "The slab's 4 methods with dispersion span 0.06 eV, or 22% of r²SCAN+rVV10's value.", "zero_point_term_to_add_eV": {"r²SCAN+rVV10": -0.03}}, {"quantity": "largest rise", "definition": "Each method's own largest rise from one state to a later one, between the reactants and the products, among the states that it calculated. In r²SCAN+rVV10 it's from the surface before the step to the products apart.", "eV": {"r²SCAN+rVV10": 0.91, "HSE06-D3(BJ)": 0.84, "rev-vdW-DF2": 0.8, "RPBE": 0.88, "ωB97M-V": 0.88}, "agreement": "The slab's 4 methods with dispersion span 0.11 eV, or 12% of r²SCAN+rVV10's value.", "zero_point_term_to_add_eV": {"r²SCAN+rVV10": -0.14}}, {"quantity": "reaction energy", "definition": "The energy of the products apart less that of the surface before the step. It's negative where the step releases energy. The surface after was relaxed from this path's end, and may not be in its lowest form.", "eV": {"r²SCAN+rVV10": 0.91, "HSE06-D3(BJ)": 0.84, "rev-vdW-DF2": 0.8, "RPBE": 0.5, "ωB97M-V": 0.88}, "agreement": "The slab's 4 methods with dispersion agree on the sign, and span 0.11 eV, or 12% of r²SCAN+rVV10's value. RPBE, without dispersion, has the same sign as r²SCAN+rVV10.", "zero_point_term_to_add_eV": {"r²SCAN+rVV10": -0.14}}, {"quantity": "reaction energy to the lowest product found", "definition": "The same equation's energy, to the lowest product of a separate search over sites and conformers, which a learned potential proposed and DFT relaxed. No path to that product was calculated. This case's series take this value. Its route or site, before it relaxed: with the Si set on two O of the face's, in a search over the places beside its anchor. In it O133 is bonded to Si154, Al107 and Al105; Si154 is bonded to O114, O133, O122, Cl155 and Cl157.", "eV": {"r²SCAN+rVV10": 0.53, "HSE06-D3(BJ)": 0.5, "rev-vdW-DF2": 0.42, "RPBE": 0.24, "ωB97M-V": 0.48}, "agreement": "The slab's 4 methods with dispersion agree on the sign, and span 0.11 eV, or 21% of r²SCAN+rVV10's value. RPBE, without dispersion, has the same sign as r²SCAN+rVV10."}, {"quantity": "reaction energy before anything leaves", "definition": "The energy of the path's end less that of the surface before the step.", "eV": {"r²SCAN+rVV10": 0.38, "HSE06-D3(BJ)": 0.3, "rev-vdW-DF2": 0.3, "RPBE": 0.43, "ωB97M-V": 0.44}, "agreement": "The slab's 4 methods with dispersion agree on the sign, and span 0.14 eV, or 37% of r²SCAN+rVV10's value. RPBE, without dispersion, has the same sign as r²SCAN+rVV10.", "zero_point_term_to_add_eV": {"r²SCAN+rVV10": -0.09}}, {"quantity": "desorption energy of what leaves", "definition": "The energy of the products apart less that of the path's end. It includes the surface's relaxation afterwards, and no barrier to it was searched for.", "eV": {"r²SCAN+rVV10": 0.54, "HSE06-D3(BJ)": 0.54, "rev-vdW-DF2": 0.5, "RPBE": 0.07, "ωB97M-V": 0.45}, "agreement": "The slab's 4 methods with dispersion agree on the sign, and span 0.09 eV, or 17% of r²SCAN+rVV10's value. RPBE, without dispersion, has the same sign as r²SCAN+rVV10.", "zero_point_term_to_add_eV": {"r²SCAN+rVV10": -0.06}}], "rate_constants": {"about": "log₁₀ of rates in s⁻¹ over one saddle at one site, by harmonic transition-state theory. Each takes its method's energies, and r²SCAN+rVV10's quantum vibrations of the atoms that the zero-point terms cover, with those under 50 cm⁻¹ raised to that. The spread is that of the methods with dispersion. It isn't the whole error, since tunnelling, other paths, anharmonic motion and the other atoms' entropy are left out. None is given where a barrier is too low for the theory, or from a molecule that the method binds by under 3kT. They haven't been checked against measurements, and aren't rates of growth or etching.", "tables": [{"of": "From the surface before the step over saddle 3. The products lie above this saddle, so the whole step can be far slower. ", "rates": [{"celsius": 100, "log10_per_second": {"r²SCAN+rVV10": 4.8, "HSE06-D3(BJ)": 5.4, "rev-vdW-DF2": 5.7, "RPBE": 1.7, "ωB97M-V": 3.3}, "spread_in_decades": 2.4}, {"celsius": 200, "log10_per_second": {"r²SCAN+rVV10": 6.2, "HSE06-D3(BJ)": 6.8, "rev-vdW-DF2": 7.0, "RPBE": 3.9, "ωB97M-V": 5.1}, "spread_in_decades": 1.9}, {"celsius": 300, "log10_per_second": {"r²SCAN+rVV10": 7.2, "HSE06-D3(BJ)": 7.6, "rev-vdW-DF2": 7.8, "RPBE": 5.2, "ωB97M-V": 6.3}, "spread_in_decades": 1.5}, {"celsius": 400, "log10_per_second": {"r²SCAN+rVV10": 7.9, "HSE06-D3(BJ)": 8.3, "rev-vdW-DF2": 8.4, "RPBE": 6.2, "ωB97M-V": 7.1}, "spread_in_decades": 1.3}]}, {"of": "Backwards from the path's end over saddle 3. The molecule can desorb instead, so this doesn't rank gases by how readily they react.", "rates": [{"celsius": 100, "log10_per_second": {"r²SCAN+rVV10": 8.7, "HSE06-D3(BJ)": 8.3, "rev-vdW-DF2": 8.6, "RPBE": null, "ωB97M-V": 8.0}, "spread_in_decades": 0.7}, {"celsius": 200, "log10_per_second": {"r²SCAN+rVV10": 9.4, "HSE06-D3(BJ)": 9.0, "rev-vdW-DF2": 9.3, "RPBE": null, "ωB97M-V": 8.8}, "spread_in_decades": 0.6}, {"celsius": 300, "log10_per_second": {"r²SCAN+rVV10": 9.8, "HSE06-D3(BJ)": 9.5, "rev-vdW-DF2": 9.8, "RPBE": null, "ωB97M-V": 9.4}, "spread_in_decades": 0.4}, {"celsius": 400, "log10_per_second": {"r²SCAN+rVV10": 10.1, "HSE06-D3(BJ)": 9.9, "rev-vdW-DF2": 10.1, "RPBE": null, "ωB97M-V": 9.7}, "spread_in_decades": 0.4}]}]}, "states": {"about": "All of these are r²SCAN+rVV10's, unless a key names another method. An atom's number is its place in the cell, and a bonded neighbour is any atom within about 1.3 times the sum of the covalent radii, which at a saddle can be a mere contact. Energies count from the surface before the step, with any arriving gas far away. An imaginary wavenumber is from DFT's curvature along a direction that the optimiser's model gave, so its size is a lower limit. Stiff vibrations are the harmonic ones above 1300 cm⁻¹, of the atoms around the reacting bonds alone. A slab's gap and edges are those of the whole thin slab at its k-points, surface states and underside included, so they aren't the material's own. Where a molecule has no bound empty level, its LUMO is a state of its box. The dipole is the whole cell's, and is positive where its positive end is on top.", "in_order": [{"state": "the surface before the step", "is": "a minimum", "energy_eV": 0.0, "lengths_Å": {"H144–Cl157": 2.29, "Si154–O128": 3.29, "O124–H144": 0.96, "Si154–Cl157": 2.06, "H135–O124": 2.06, "O128–H135": 0.97}, "stiff_vibrations_per_cm": [3620, 3857], "bonded_neighbours_Å": {"O124": "H144 0.96, Al110 1.81, Al103 1.89", "O128": "H135 0.97, Al109 1.81, Al100 1.89", "H135": "O128 0.97", "H144": "O124 0.96", "Si154": "O114 1.58, Cl157 2.06, Cl156 2.06, Cl155 2.07", "Cl157": "Si154 2.06"}, "bader_charges_e": {"O124": -1.47, "O128": -1.5, "H135": 0.62, "H144": 0.59, "Si154": 3.11, "Cl157": -0.77}, "gap_eV": {"r²SCAN+rVV10": 5.13, "HSE06-D3(BJ)": 5.9}, "band_edges_from_the_vacuum_eV": {"r²SCAN+rVV10": {"highest_filled": -6.22, "lowest_empty": -1.09}, "HSE06-D3(BJ)": {"highest_filled": -6.99, "lowest_empty": -1.09}}, "dipole_e_Å": 0.34}, {"state": "the path's start", "is": "a minimum", "energy_eV": 0.0, "lengths_Å": {"H144–Cl157": 2.29, "Si154–O128": 3.29, "O124–H144": 0.96, "Si154–Cl157": 2.06, "H135–O124": 2.06, "O128–H135": 0.97}}, {"state": "saddle 1", "is": "a saddle", "energy_eV": 0.27, "lengths_Å": {"H144–Cl157": 2.22, "Si154–O128": 2.58, "O124–H144": 0.96, "Si154–Cl157": 2.11, "H135–O124": 2.03, "O128–H135": 0.98}, "angles_deg": {"O124–H144–Cl157": 136, "Si154–Cl157–H144": 94, "Cl157–Si154–O128": 97, "H135–O128–Si154": 99}, "imaginary_wavenumber_per_cm": 88, "stiff_vibrations_per_cm": [3551, 3800], "bonded_neighbours_Å": {"O124": "H144 0.96, Al110 1.80, Al103 1.87", "O128": "H135 0.98, Al109 1.82, Al100 1.94", "H135": "O128 0.98", "H144": "O124 0.96", "Si154": "O114 1.63, Cl155 2.08, Cl156 2.10, Cl157 2.11", "Cl157": "Si154 2.11"}, "bader_charges_e": {"O124": -1.48, "O128": -1.5, "H135": 0.63, "H144": 0.6, "Si154": 3.09, "Cl157": -0.78}, "gap_eV": {"r²SCAN+rVV10": 5.27, "HSE06-D3(BJ)": 6.11}, "dipole_e_Å": -0.01}, {"state": "intermediate 1", "is": "a minimum", "energy_eV": 0.05, "lengths_Å": {"H144–Cl157": 2.15, "Si154–O128": 1.97, "O124–H144": 0.96, "Si154–Cl157": 2.18, "H135–O124": 2.04, "O128–H135": 0.99}, "other_bonds_since_the_reactants": "O121–Si154 formed"}, {"state": "saddle 2", "is": "a saddle", "energy_eV": 0.56, "lengths_Å": {"H144–Cl157": 2.0, "Si154–O128": 1.83, "O124–H144": 0.99, "Si154–Cl157": 2.22, "H135–O124": 1.18, "O128–H135": 1.35}, "angles_deg": {"O124–H144–Cl157": 138, "Si154–Cl157–H144": 90, "Cl157–Si154–O128": 95, "H135–O128–Si154": 101}, "imaginary_wavenumber_per_cm": 857, "stiff_vibrations_per_cm": [1441, 1688, 3324], "bonded_neighbours_Å": {"O124": "H144 0.99, H135 1.18, Al110 1.89, Al103 2.03", "O128": "Si154 1.83, Al109 1.88, Al100 2.01", "H135": "O124 1.18", "H144": "O124 0.99", "Si154": "O114 1.72, O128 1.83, O121 1.96, Cl155 2.15, Cl157 2.22, Cl156 2.24, Al100 2.64", "Cl157": "Si154 2.22"}, "bader_charges_e": {"O124": -1.42, "O128": -1.61, "H135": 0.64, "H144": 0.62, "Si154": 3.13, "Cl157": -0.76}, "gap_eV": {"r²SCAN+rVV10": 4.88, "HSE06-D3(BJ)": 5.56}, "dipole_e_Å": -0.53, "other_bonds_since_the_reactants": "O121–Si154 formed"}, {"state": "intermediate 2", "is": "a minimum", "energy_eV": 0.41, "lengths_Å": {"H144–Cl157": 1.87, "Si154–O128": 1.73, "O124–H144": 1.02, "Si154–Cl157": 2.26, "H135–O124": 1.0, "O128–H135": 2.13}, "other_bonds_since_the_reactants": "O121–Si154 formed"}, {"state": "saddle 3", "is": "a saddle", "energy_eV": 0.65, "lengths_Å": {"H144–Cl157": 1.49, "Si154–O128": 1.71, "O124–H144": 1.25, "Si154–Cl157": 3.01, "H135–O124": 0.99, "O128–H135": 2.15}, "angles_deg": {"O124–H144–Cl157": 163, "Si154–Cl157–H144": 78, "Cl157–Si154–O128": 89, "H135–O128–Si154": 105}, "imaginary_wavenumber_per_cm": 106, "stiff_vibrations_per_cm": [1461, 3403], "bonded_neighbours_Å": {"O124": "H135 0.99, H144 1.25, Al110 1.86, Al103 1.95", "O128": "Si154 1.71, Al109 1.81, Al100 1.95", "H135": "O124 0.99", "H144": "O124 1.25, Cl157 1.49", "Si154": "O114 1.71, O128 1.71, O121 1.81, Cl155 2.12, Cl156 2.19, Al100 2.56", "Cl157": "H144 1.49"}, "bader_charges_e": {"O124": -1.43, "O128": -1.7, "H135": 0.65, "H144": 0.52, "Si154": 3.15, "Cl157": -0.62}, "gap_eV": {"r²SCAN+rVV10": 4.97, "HSE06-D3(BJ)": 5.67}, "dipole_e_Å": -0.61, "other_bonds_since_the_reactants": "O121–Si154 formed, and Al100–O121 parted"}, {"state": "the path's end", "is": "a minimum", "energy_eV": 0.38, "lengths_Å": {"H144–Cl157": 1.35, "Si154–O128": 1.66, "O124–H144": 1.6, "Si154–Cl157": 4.62, "H135–O124": 0.98, "O128–H135": 2.28}, "stiff_vibrations_per_cm": [2023, 3534], "bonded_neighbours_Å": {"O124": "H135 0.98, Al110 1.84, Al103 1.96", "O128": "Si154 1.66, Al109 1.81, Al100 1.98", "H135": "O124 0.98", "H144": "Cl157 1.35", "Si154": "O128 1.66, O114 1.71, O121 1.75, Cl155 2.08, Cl156 2.26, Al100 2.59", "Cl157": "H144 1.35"}, "bader_charges_e": {"O124": -1.46, "O128": -1.7, "H135": 0.63, "H144": 0.43, "Si154": 3.2, "Cl157": -0.49}, "gap_eV": {"r²SCAN+rVV10": 5.3, "HSE06-D3(BJ)": 5.99}, "dipole_e_Å": -0.45, "other_bonds_since_the_reactants": "O121–Si154 formed, and Al100–O121 parted"}, {"state": "the surface after the step", "is": "a minimum", "lengths_Å": {"Si154–O128": 1.65, "H135–O124": 0.97, "O128–H135": 2.32}, "stiff_vibrations_per_cm": [3660], "bonded_neighbours_Å": {"O124": "H135 0.97, Al110 1.80, Al103 1.89", "O128": "Si154 1.65, Al109 1.81, Al100 1.99", "H135": "O124 0.97", "Si154": "O128 1.65, O114 1.70, O121 1.75, Cl155 2.08, Cl156 2.29, Al100 2.58"}, "bader_charges_e": {"O124": -1.5, "O128": -1.7, "H135": 0.62, "Si154": 3.2}, "gap_eV": {"r²SCAN+rVV10": 5.39, "HSE06-D3(BJ)": 6.09}, "band_edges_from_the_vacuum_eV": {"r²SCAN+rVV10": {"highest_filled": -6.81, "lowest_empty": -1.42}, "HSE06-D3(BJ)": {"highest_filled": -7.47, "lowest_empty": -1.38}}, "dipole_e_Å": -0.14, "other_bonds_since_the_reactants": "O121–Si154 formed, and Al100–O121 parted"}, {"state": "the leaving gas", "is": "a molecule of HCl", "lengths_Å": {"H144–Cl157": 1.28}, "stiff_vibrations_per_cm": [2971], "bonded_neighbours_Å": {"H144": "Cl157 1.28", "Cl157": "H144 1.28"}, "bader_charges_e": {"H144": 0.29, "Cl157": -0.29}, "homo_lumo_gap_eV": {"r²SCAN+rVV10": 7.77, "HSE06-D3(BJ)": 8.29}}]}, "structures": {"about": "Positions in Å of the reacting groups and the atoms that hold them, with the vacuum along +z. The slab is periodic in its plane, so two bonded atoms may be printed a cell apart. The minima and saddles are r²SCAN+rVV10's.", "the path's start": "Al100 1.81 5.12 11.34; Al103 5.40 8.30 11.38; Al109 3.59 3.12 11.72; Al110 2.69 7.81 11.76; O114 1.65 6.79 12.96; O121 0.65 4.26 12.52; O124 4.25 7.32 12.51; O128 3.16 4.66 12.58; H135 3.91 5.29 12.61; H144 4.45 7.44 13.44; Si154 1.65 6.82 14.54; Cl155 0.15 7.94 15.41; Cl156 1.40 4.98 15.44; Cl157 3.35 7.56 15.45", "saddle 1": "Al100 1.82 5.21 11.33; Al103 5.40 8.28 11.38; Al109 3.59 3.13 11.71; Al110 2.69 7.80 11.75; O114 1.65 6.63 12.74; O121 0.66 4.42 12.67; O124 4.25 7.30 12.49; O128 3.21 4.68 12.58; H135 3.97 5.29 12.58; H144 4.38 7.39 13.44; Si154 1.66 5.95 14.22; Cl155 0.00 6.68 15.21; Cl156 1.88 4.11 15.23; Cl157 3.20 6.94 15.27", "saddle 2": "Al100 1.80 5.25 11.21; Al103 5.40 8.25 11.34; Al109 3.58 3.22 11.74; Al110 2.61 7.78 11.73; O114 1.59 6.57 12.62; O121 0.75 4.34 12.67; O124 4.19 7.09 12.49; O128 3.17 4.83 12.62; H135 3.92 5.94 12.50; H144 4.25 7.22 13.47; Si154 1.91 5.40 13.84; Cl155 0.28 5.96 15.12; Cl156 2.26 3.57 15.09; Cl157 3.36 6.51 15.11", "saddle 3": "Al100 1.85 5.25 11.15; Al103 5.41 8.29 11.35; Al109 3.55 3.18 11.74; Al110 2.64 7.76 11.74; O114 1.62 6.52 12.59; O121 0.63 4.28 12.80; O124 4.25 7.25 12.52; O128 3.03 4.69 12.60; H135 4.46 6.29 12.42; H144 4.23 7.20 13.78; Si154 1.86 5.26 13.71; Cl155 0.66 6.20 15.17; Cl156 2.41 3.70 15.15; Cl157 4.05 6.73 15.17", "the path's end": "Al100 1.87 5.25 11.07; Al103 5.37 8.30 11.40; Al109 3.53 3.14 11.73; Al110 2.63 7.73 11.78; O114 1.54 6.44 12.51; O121 0.44 4.37 13.13; O124 4.21 7.31 12.62; O128 2.99 4.64 12.59; H135 4.48 6.37 12.63; H144 4.54 7.75 14.13; Si154 1.87 5.22 13.66; Cl155 1.78 6.54 15.25; Cl156 2.28 3.55 15.13; Cl157 4.94 8.24 15.33"}, "run_times": ["search for the lowest product with the learned potential PET-MAD and D3(BJ), 2 runs (157 to 159 atoms): 344 to 609 s each on 16 vCPUs (Intel Xeon).", "first guesses at the step's saddles with the learned potential PET-MAD and D3(BJ), 2 runs (157 to 159 atoms): 404 to 641 s each on 16 vCPUs (AMD EPYC, Intel Xeon).", "relaxations with a learned potential, and not DFT, 2 runs (155 to 157 atoms): 17 to 40 s each on one shared H100.", "checks of the proposed structures with the learned potential PET-MAD and D3(BJ), 3 runs (157 to 159 atoms): 25 to 197 s each on 8 vCPUs (AMD EPYC).", "r²SCAN+rVV10 relaxation in our DFT code, with the learned potential PET-MAD choosing the steps, 13 runs (154 to 157 atoms): 35 to 141 s each on 16 vCPUs (AMD EPYC, Intel Xeon).", "r²SCAN+rVV10 single point in our DFT code, with a search for lower electronic states, 20 runs (154 to 157 atoms): 44 to 224 s each on 16 vCPUs (AMD EPYC, Intel Xeon, Intel Xeon 6975P-C).", "r²SCAN+rVV10 relaxation of a molecule in our DFT code, with the learned potential PET-MAD choosing the steps, 2 runs (2 to 5 atoms): 17 to 33 s each on 8 vCPUs (AMD EPYC, Intel Xeon).", "r²SCAN+rVV10 single point of a molecule in our DFT code, with a search for lower electronic states, 2 runs (2 to 5 atoms): 19 to 25 s each on 8 vCPUs (AMD EPYC, Intel Xeon).", "relaxations with the learned potential PET-MAD and D3(BJ), 2 runs (155 to 157 atoms): 96 to 229 s each on 16 vCPUs (AMD EPYC, Intel Xeon).", "search for the step's paths with the learned potential PET-MAD and D3(BJ) (157 atoms): 8,286 s on 16 vCPUs (AMD EPYC).", "searches for saddles and their ends with a learned potential, and not DFT, 3 runs (157 atoms): 20 to 454 s each on one shared H100.", "turning groups about their bonds, with no energies: 3 s on 4 vCPUs (Intel Xeon).", "r²SCAN+rVV10 search for saddles and their ends in our DFT code, with the learned potential PET-MAD choosing the steps (157 atoms): 1,584 s on 16 vCPUs (Intel Xeon).", "rev-vdW-DF2 single point in our DFT code, with a search for lower electronic states, 2 runs (155 to 157 atoms): 85 to 114 s each on 16 vCPUs (Intel Xeon).", "RPBE single point in our DFT code, with a search for lower electronic states, 2 runs (155 to 157 atoms): 22 to 23 s each on 16 vCPUs (AMD EPYC).", "HSE06-D3(BJ) single point in our DFT code, with a search for lower electronic states, 2 runs (155 to 157 atoms): 19 to 21 s each on one H100.", "ωB97M-V single point in our DFT code, with a search for lower electronic states, 2 runs (155 to 157 atoms): 26 to 38 s each on one H100.", "rev-vdW-DF2 single point of a molecule in our DFT code, with a search for lower electronic states (2 atoms): 33 s on 8 vCPUs (Intel Xeon).", "RPBE single point of a molecule in our DFT code, with a search for lower electronic states (2 atoms): 16 s on 8 vCPUs (Intel Xeon).", "HSE06-D3(BJ) single point of a molecule in our DFT code, with a search for lower electronic states (2 atoms): 30 s on 8 vCPUs (Intel Xeon).", "ωB97M-V single point of a molecule in our DFT code, with a search for lower electronic states (2 atoms): 89 s on 8 vCPUs (Intel Xeon).", "rev-vdW-DF2 single points on 5 structures in our DFT code, with a search for lower electronic states (157 atoms): 307 s on 16 vCPUs (AMD EPYC).", "RPBE single points on 5 structures in our DFT code, with a search for lower electronic states (157 atoms): 126 s on 16 vCPUs (AMD EPYC).", "HSE06-D3(BJ) single points on 5 structures in our DFT code, with a search for lower electronic states (157 atoms): 99 s on one H100.", "ωB97M-V single points on 5 structures in our DFT code, with a search for lower electronic states (157 atoms): 133 s on one H100.", "r²SCAN+rVV10 force constants by finite differences in our DFT code, 6 runs (155 to 157 atoms): 401 to 933 s each on 16 vCPUs (AMD EPYC, Intel Xeon, Intel Xeon 6975P-C).", "r²SCAN+rVV10 force constants by finite differences in our DFT code (2 atoms): 74 s on 8 vCPUs (Intel Xeon)."]}